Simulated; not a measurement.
{"formula": "Li2PmErSe4", "space_group": "P2/m", "property": "relaxed structure and formation energy", "method": {"name": "r²SCAN", "program": "our DFT code", "known_error": "On compounds of trivalent lanthanides with 4f in the core in our tests, it missed measured volumes by 1.5% and five formation enthalpies by 0.1 eV per atom on average. Its competing phases and elements may have used any of our builds. Put on one zero, their energies agreed within 0.13 meV per atom in nine of ten, but about one magnetic run in fifty ended in another state."}, "notes": ["A learned potential took the relaxation's first steps, and DFT finished it. No distortion of lower symmetry was looked for, except any that an order of spins or orbitals brings, so the crystal may be unstable against one.", "The hull is built from a list of measured and predicted phases of these elements, in the same method. Most of those were relaxed by a learned potential and then loosely by DFT, which in a few left the potential's cell as it was.", "The density takes Pm's mass number as 145.", "A label such as Li1 counts that element's sites, in the structure's order.", "The formation energy is relative to bcc Li, double hcp Pm, hcp Er (taken without spin, though weak 5d moments would lower that metal by about 20 meV per atom in r²SCAN with 4f frozen) and trigonal Se.", "Our list of phases has no other structure of this formula, so none was compared.", "Pm and Er are calculated as trivalent, with their 4f electrons held in the core, so those moments and levels are left out. Their PAW files are pslibrary's, regenerated with an added f projector that was set by agreement with VASP.", "Holding 4f in the core leaves false steps in formation energy from one lanthanide to the next. The energy above the hull mostly cancels these steps. A frozen 4f shell overstates the lanthanides' contraction. In our r²SCAN tests against measured cells, insulators' volumes were typically 2% too large with Pr or Nd and 1 to 2% too small with Dy to Tm, against 0.5% too large with Y, La or Lu.", "Promethium has no stable isotope, so this crystal is radioactive.", "The gap in r²SCAN is typically 20 to 30% too narrow, by our tests."], "values": {"formation_energy_eV_per_atom": -1.941, "energy_above_hull_meV_per_atom": 5, "band_gap_eV": 1.86, "gap_is_direct": true, "least_direct_gap_eV": 1.86, "density_g_per_cm3": 5.64, "volume_Å3_per_atom": 23.62, "magnetic_order_without_4f_moments": "none", "dimensions_of_bonding": 3, "is_polar": false, "nearest_neighbours_Å": {"Li–Se": 2.82, "Er–Se": 2.84, "Pm–Se": 2.91}, "neighbours": {"Li1": "6 Se (4 at 2.89 and 2 at 2.90 Å) [LiSe₆ octahedron]", "Li2": "6 Se (2 at 2.82 and 4 at 2.83 Å) [LiSe₆ octahedron]", "Pm": "6 Se (4 at 2.91 and 2 at 2.92 Å) [PmSe₆ octahedron]", "Er": "6 Se (2 at 2.84 and 4 at 2.85 Å) [ErSe₆ octahedron]", "Se1": "3 Li (2 at 2.83 and 1 at 2.90 Å), 1 Er at 2.84 Å and 2 Pm at 2.91 Å", "Se2": "3 Li (1 at 2.82 and 2 at 2.89 Å), 2 Er at 2.85 Å and 1 Pm at 2.92 Å"}, "lowest_mixture_of_other_formulas": [{"formula": "LiErSe2", "space_group": "R-3m", "share_of_atoms": 0.5, "formation_energy_eV_per_atom": -1.961, "structure_is_from": "the Materials Project"}, {"formula": "LiPmSe2", "space_group": "R-3m", "share_of_atoms": 0.5, "formation_energy_eV_per_atom": -1.931, "structure_is_by_analogy": true}], "energy_above_that_mixture_meV_per_atom": 5}, "structure": {"cell": {"a": 6.919, "b": 4.094, "c": 7.097, "beta": 109.98}, "sites": [["Li", "1a", 0, 0, 0], ["Li", "1f", 0, 0.5, 0.5], ["Pm", "1e", 0.5, 0.5, 0], ["Er", "1g", 0.5, 0, 0.5], ["Se", "2m", 0.245, 0, 0.74], ["Se", "2n", 0.2491, 0.5, 0.2577]], "relaxed_in": "r²SCAN", "before_relaxation": {"source": "a calculated one from the Alexandria database", "space_group": "P2/m", "cell": {"a": 6.924, "b": 4.108, "c": 7.117, "beta": 110}, "sites": [["Li", "1a", 0, 0, 0], ["Li", "1f", 0, 0.5, 0.5], ["Pm", "1e", 0.5, 0.5, 0], ["Er", "1g", 0.5, 0, 0.5], ["Se", "2m", 0.2433, 0, 0.7402], ["Se", "2n", 0.247, 0.5, 0.2566]]}}, "notes_on_the_results": {"notes": ["Through its 6 Se, Li1 shares edges with 6 Li, 4 Pm and 2 Er, and corners with 6 Er. Through its 6 Se, Li2 shares edges with 6 Li, 2 Pm and 4 Er, and corners with 6 Pm. Through its 6 Se, Pm shares edges with 6 Li, 2 Pm and 4 Er, and corners with 6 Li. Through its 6 Se, Er shares edges with 6 Li, 4 Pm and 2 Er, and corners with 6 Li.", "No moments survive from a start with parallel spins.", "The band gap is direct, at Γ. The conduction bands are as low at the zone-boundary point k = (0.5, 0.5, −0.5), to within 0.01 eV. Here k is in the reciprocal axes of the conventional cell."]}, "run_times": {"relaxation_and_ground_state": ["The learned potential PET-OMat, first guess at the structure, which DFT may not use (8 atoms): 8 s on 4 vCPUs (AMD EPYC).", "Our DFT code, r²SCAN single point, 2 runs (8 atoms): 14 s (54 k-points, spin-polarised) and 19 s (224 k-points) on 4 vCPUs (Intel Xeon).", "Our DFT code, r²SCAN relaxation (8 atoms, 54 k-points, 6 steps): 26 s on 4 vCPUs (AMD EPYC).", "Our DFT code, r²SCAN single point with band energies, 3 runs (8 atoms, 54 k-points): from 8 s (bands at 10 k-points) to 21 s (bands at 114 k-points) on 4 vCPUs (Intel Xeon), summing to 38 s.", "Together these used 7.0 vCPU-minutes."]}}